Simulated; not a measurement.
{"material": "amorphous Ti₈₂La₁₈ oxide", "nominal_atomic_percent": {"La": 6.19, "O": 65.64, "Ti": 28.18}, "how_its_cells_were_made": "The learned potential PET-MAD-S 1.6 cooled 6 melts of about 99 atoms (starting temperature 2700 to 3200 K) at 60 to 71 K/ps, with its pressure corrected to DFT's, to 45% of their starting temperature, and then to 300 K in a few ps. VASP, in r²SCAN+rVV10 without spin, then relaxed each glass's atoms and volume at 0 K. Springs kept the hot anions from pairing. So fast a quench leaves more disorder than a real glass has, and the composition may really crystallise or unmix.", "cell": "Number 6 of 6. One cell's values scatter about the glass's.", "atoms_in_the_cell": {"La": 6, "O": 65, "Ti": 28}, "structure": {"method": "A learned potential's quench, last relaxed in r²SCAN+rVV10 by our DFT code.", "cubic_cell_side_angstrom": 10.465, "positions_angstrom": {"La": [[2.31, 0.15, 4.75], [6.6, 0.31, 6.59], [5.8, 0.23, 2.9], [5.86, 8.99, 9.86], [4.96, 2.69, 9.64], [2.14, 4.84, 0.94]], "O": [[10.33, 0.28, 5.13], [3.9, 4.84, 9.65], [2.09, 7.17, 5.26], [1.01, 0.91, 2.48], [9.28, 2.61, 10.22], [8.47, 2.14, 6.91], [0.44, 5.83, 7.36], [7.1, 2.92, 8.81], [7.82, 4.73, 2.76], [8.41, 7.63, 8.64], [5.95, 5.04, 7.38], [3.33, 10.4, 2.6], [2.75, 6.92, 8.06], [1.29, 2.44, 0.61], [4.86, 9.57, 5.0], [0.9, 3.3, 8.5], [4.51, 6.63, 5.89], [2.32, 3.31, 3.11], [4.42, 4.28, 4.67], [8.35, 5.05, 8.11], [7.72, 1.38, 4.58], [3.95, 7.48, 3.48], [0.41, 8.26, 8.55], [1.05, 6.34, 9.96], [0.53, 3.03, 5.81], [6.21, 8.38, 6.96], [9.33, 9.75, 2.98], [10.04, 5.45, 4.52], [5.57, 6.88, 8.9], [3.31, 4.11, 7.28], [10.02, 0.43, 0.47], [9.79, 2.7, 3.75], [9.24, 5.49, 10.37], [9.77, 8.18, 0.93], [6.43, 6.55, 3.72], [1.7, 5.86, 3.12], [6.22, 1.12, 0.4], [7.9, 10.36, 9.09], [7.67, 6.67, 5.93], [2.27, 9.4, 6.85], [6.02, 2.66, 2.89], [3.48, 9.02, 9.19], [8.67, 9.63, 6.65], [0.1, 4.09, 2.03], [3.06, 7.16, 0.75], [0.09, 0.48, 8.24], [7.0, 7.08, 1.15], [7.53, 9.73, 1.25], [1.9, 9.46, 0.69], [7.76, 4.03, 5.19], [2.07, 4.74, 5.27], [2.5, 1.08, 9.57], [4.12, 1.8, 4.39], [1.32, 8.57, 3.06], [3.06, 1.45, 6.72], [5.71, 2.58, 6.66], [6.63, 4.4, 0.43], [4.97, 0.44, 8.38], [3.85, 2.2, 1.31], [9.08, 7.42, 3.56], [10.41, 8.08, 5.61], [4.53, 4.93, 2.17], [8.31, 1.94, 1.92], [7.25, 9.1, 4.45], [4.93, 8.97, 1.46]], "Ti": [[7.33, 3.69, 7.1], [0.22, 9.65, 1.74], [7.68, 2.9, 3.5], [7.99, 0.9, 0.3], [0.49, 1.82, 9.4], [2.11, 7.93, 9.87], [1.4, 4.27, 6.98], [9.1, 9.17, 4.79], [8.1, 5.8, 4.4], [0.62, 7.07, 4.02], [10.2, 2.32, 1.81], [3.31, 8.49, 2.09], [2.48, 0.99, 1.16], [8.31, 8.17, 1.93], [3.48, 6.0, 4.55], [7.02, 6.7, 7.67], [4.25, 5.74, 8.16], [5.72, 7.97, 5.17], [6.32, 5.57, 1.97], [8.13, 4.13, 9.91], [4.1, 2.87, 5.99], [9.35, 9.52, 8.28], [4.17, 3.26, 3.07], [0.78, 4.1, 3.96], [9.92, 6.39, 8.94], [3.2, 0.09, 8.14], [1.48, 7.75, 6.9], [9.55, 1.85, 5.46]]}}, "density": {"method": "The volume that VASP's r²SCAN+rVV10 gave after the learned potential's quench.", "known_error": "It was 4% from the measured density (root mean square) in 45 oxide glasses and dense films.", "g_per_cm3": 4.66}, "thermal_conductivity": {"method": "Calculated by the harmonic theory of Allen and Feldman, in r²SCAN+rVV10 without spin, by our plane-wave PAW DFT code. That relaxed the cell's atoms again at its volume, to 0.003 eV/Å, and found its force constants by perturbation theory, at 500 eV and Γ. They were interpolated to 4×4×4 wavevectors, with the long-ranged forces of the Born charges. A mode's diffusivity sums its couplings to the others by the heat flux, and we gave that sum's delta function a Gaussian's standard deviation of 1.2 meV, which is four spacings of the lower half of the modes. The modes have Bose–Einstein statistics, and the structure is frozen at every temperature. Anharmonicity, the long free paths of sound waves, any electrons' heat and a film's interfaces are left out.", "known_error": "It usually reads low, and it failed its check on films. For about 55 bulk oxide glasses at room temperature, it gave a median 0.8 of the measured value, and 0.65 to 1.1 for eight in ten. About a quarter of those were measured as diffusivities, which we multiplied by our own heat capacities. For 19 oxide and nitride films the median was 0.8 too, but that range was 0.5 to 1.6, and it predicted the changes between one laboratory's films no better than assuming none. In–Zn and In–Ga–Zn oxides read 0.45 to 0.75, and no oxide of Hf or Zr could be checked. Other temperatures are nearly unchecked, and the cold values can be much lower still, as Si₃N₄'s was at 100 K.", "at_300_k_w_per_m_k": 1.05, "along_x_y_and_z_at_300_k_w_per_m_k": [1.03, 1.1, 1.03], "by_temperature_w_per_m_k": {"100 K": 0.454, "150 K": 0.68, "200 K": 0.848, "250 K": 0.969, "300 K": 1.05, "400 K": 1.16, "500 K": 1.22, "600 K": 1.26}}, "dielectric_response": {"method": "Perturbation theory in r²SCAN+rVV10 by our DFT code, on a shifted 2×2×2 mesh, with the ions' part from the harmonic modes at Γ. One soft mode can dominate that part in a cell.", "known_error": "These weren't themselves checked against measurements. In 356 oxide cells both constants were a median 2% above those of a method in VASP, whose static constant erred by about 25% against measured oxides. That one was 1.6 to 1.8 times too high for five of nine films with much La or Zr, and only 0.4 to 0.6 of the four highest measured constants, those of Nb₂O₅, SrTa₂O₆, LaLuO₃ and a bismuth borate.", "electronic_dielectric_constant": 5.56, "static_dielectric_constant": 33.1, "mean_born_charges_e": {"La": 4.63, "O": -2.69, "Ti": 5.25}}, "run_times": ["r²SCAN+rVV10 relaxation, perturbation theory with a field and Allen–Feldman sums in our DFT code (99 atoms): 555 s on 16 vCPUs (AMD EPYC)."]}